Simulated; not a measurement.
{"step": "AlH(hfac)* → Al(hfac)* + H*", "abbreviations": {"hfac": "hexafluoroacetylacetonate, C5HO2F6"}, "face": "Cu(111)", "about": "Part of a network of reactions for the thermal atomic layer deposition of Cu on itself. The slab was cut from the crystal at rev-vdW-DF2's lattice (a = 3.608 Å), and is 6.2 Å thick, with its lowest 50% of atoms held. In rev-vdW-DF2's tests of this slab with Cl, CO and an adatom, a finer k-mesh than the energies' moved an energy of adsorption by up to 0.02 eV (1.4%), a wider cell (where the site was the same) by 0.03 eV (2.2%), and more held layers by 0.04 eV (3.0%), where the percentages are of those energies' mean size.", "method": "Plane-wave PAW DFT in our DFT code. rev-vdW-DF2 made the structures and vibrations, from starts that learned potentials proposed, and r²SCAN+rVV10, optB88-vdW and RPBE are single points on those structures. optB88-vdW is close kin to rev-vdW-DF2, so their agreement shows little, and RPBE has no dispersion, so it binds large fragments too weakly. A star marks what is adsorbed. Each fragment is alone in its cell on a clean face, where a film that grows is crowded and rough. Energies are electronic, with no zero-point energy unless they say so. The slab is Cu100, with its lowest 50 atoms held, in a cell of 1.41 nm² by 25 Å, with a dipole correction. Its k-mesh is 2×2 shifted for structures and 3×3 shifted for energies, which are extrapolated from a Gaussian smearing of 0.2 eV. Each energy had a search for lower electronic states. rev-vdW-DF2's also tested for a magnet, and the other methods have spin only where it found one. Wavenumbers are with the slab held still, so by the reduced mass the stretch of a bond to one of its atoms is too low, by up to about half where that atom is much the lighter. Reactants and products are each at their lowest found, and apart, from runs that aren't among those timed here. Atoms count as bonded within 1.22 times the sum of their covalent radii plus 0.1 Å, and hollows of different stacking aren't told apart.", "search": "The learned potential PET-MAD began 18 scans and 40 guesses with the bonds half made, and refined the lowest, which it also tried at 24 other places. Another learned potential climbed from 32 copies of the lowest tops. DFT tried 2 of the lowest paths, and a lower one may exist. Moves between sites and conformers are taken to be faster than the step. One calculator jumped between all these structures, which is the likely cause of any warning on its trajectory's energy.", "known_errors": ["Against 15 barriers of small molecules on Ru, Rh, Ir and NiAl, derived from measurements (three are those of functionals that match molecular beams, one of them RPBE), the mean absolute error was 0.41 eV (46% of the mean size) in rev-vdW-DF2, 0.50 (55%) in r²SCAN+rVV10, 0.35 (39%) in optB88-vdW and 0.16 (18%) in RPBE. On average rev-vdW-DF2 put the 7 from the gas 0.56 eV (77%) too low, the 5 splittings on the surface 0.29 eV (31%) too low and the 3 recombinations 0.28 eV (22%) too high. In rev-vdW-DF2, 29 differences between them of over 0.2 eV (0.87 on average) were 58% off, and 86% had the right sign. So rev-vdW-DF2 missed our pass mark (0.2 eV and 25%, with differences under 50% off and 85% right in sign). RPBE met it. Trends between faces are barely tested. No measured case had a halogen, a precursor or a large ligand, or was on Mo or a silicide.", "In all 26 whole reactions that were checked against tabulated enthalpies (of metal halides, carbonyls and RuO₄), all four methods put the way from the gaseous precursor to the film too far uphill, by a mean 1.6 to 1.9 eV a molecule (47% to 57% of the mean size). Their spread doesn't show this error, and how it's shared among the steps is unknown.", "A random 162 steps were searched again on PET-MAD alone, about three times as hard and from another seed. In rev-vdW-DF2 its top was over 0.1 eV lower (about 14% of a typical barrier) in 24, and that much higher in 11. Only 10 of the lower ones were converged saddles that lead to the products, and those were at most 0.5 eV lower.", "As a test of the program alone, VASP made r²SCAN+rVV10 single points on the same structures for 1099 steps of smaller fragments without spin. Its barriers differed from our DFT code's by a mean 0.004 eV (0.6% of their mean size), and by at most 0.03."], "outcome": "The top is a saddle that was converged on DFT's forces, with a negative curvature along its mode. DFT relaxations from its two sides gave the structures before and after it. Those could stop at 0.05 eV/Å, so either may be a shelf and no true minimum.", "top_above_the_reactants_eV": {"rev-vdW-DF2": 0.18, "r²SCAN+rVV10": 0.19, "optB88-vdW": 0.25, "RPBE": 0.03, "range": "0.22 eV, 135% of their mean size (0.07 eV without RPBE)"}, "reaction_energy_eV": {"rev-vdW-DF2": -0.07, "r²SCAN+rVV10": -0.07, "optB88-vdW": 0.01, "RPBE": -0.25, "range": "0.26 eV, of values near zero (0.08 eV without RPBE)", "signs": "too near zero to tell"}, "rates": {"about": "By transition-state theory, at kT/h over the highest in free energy of the top and the two sides, with no tunnelling, diffusion or count of equivalent paths. Where two fragments meet, a constant is per site, and is to be multiplied by both coverages. The adsorbate's atoms vibrate harmonically on a rigid slab, with imaginary modes and those under 50 cm⁻¹ raised to that, which understates the entropy of what is loosely bound.", "°C": [200, 300, 400], "forward": {"rev-vdW-DF2_zero_point_change_to_the_top_eV": -0.07, "rev-vdW-DF2_prefactor_over_the_top_at_300_°C_per_s": "1.6e+13", "log10_rate_constant_per_s": {"rev-vdW-DF2": [12.0, 12.3, 12.5], "r²SCAN+rVV10": [11.8, 12.1, 12.3], "optB88-vdW": [11.2, 11.6, 11.9], "RPBE": [13.0, 13.1, 13.1], "range": [1.8, 1.5, 1.2], "range_without_RPBE": [0.8, 0.7, 0.6]}}, "backward": {"rev-vdW-DF2_zero_point_change_to_the_top_eV": -0.06, "rev-vdW-DF2_prefactor_over_the_top_at_300_°C_per_s": "1.2e+13", "log10_rate_constant_per_s": {"rev-vdW-DF2": [10.9, 11.3, 11.7], "r²SCAN+rVV10": [10.8, 11.2, 11.6], "optB88-vdW": [11.0, 11.4, 11.7], "RPBE": [10.1, 10.6, 11.1], "range": [0.9, 0.8, 0.6], "range_without_RPBE": [0.2, 0.2, 0.1]}}}, "in_rev-vdW-DF2": {"apart": {"AlH(hfac)*": "Al to 3 Cu; H to 1 Cu", "Al(hfac)*": "Al to 3 Cu", "H*": "H to 3 Cu"}, "along_the_path": {"before": {"eV_against_the_top_on_the_structures_mesh": -0.14, "parting_Al1–H2_Å": 1.73, "bonded": "Al to 3 Cu; H to 1 Cu"}, "top": {"eV_against_the_top_on_the_structures_mesh": 0.0, "parting_Al1–H2_Å": 2.04, "bonded": "Al to 3 Cu; H to 1 Cu"}, "after": {"eV_against_the_top_on_the_structures_mesh": -0.18, "parting_Al1–H2_Å": 2.97, "bonded": "Al to 3 Cu; H to 3 Cu"}}, "at_the_top": {"bonds_to_the_slab_Å": {"Al1–Cu(s)": [2.35, 2.46, 2.63], "H2–Cu(s)": [1.61]}, "own_bonds_Å": {"Al1–O3": 1.82, "O3–C4": 1.3, "C4–C5": 1.39, "C5–C7": 1.39, "Al1–O8": 1.82, "C7–O8": 1.3, "C7–C9": 1.53, "C9–F10": 1.35, "C9–F11": 1.35, "C9–F12": 1.35, "C4–C13": 1.53, "C13–F14": 1.35, "C13–F15": 1.35, "C13–F16": 1.35}, "bader_charge_e": 0.45, "bader_charges_e": {"Al1": 2.0, "O3": -1.29, "C4": 0.74, "C5": 0.01, "C7": 0.73, "O8": -1.29, "C9": 1.77, "F10": -0.61, "F11": -0.63, "F12": -0.61, "C13": 1.77, "F14": -0.63, "F15": -0.61, "F16": -0.61}, "work_function_eV": {"clean": 5.04, "with_it": 4.84}, "d_band_centre_of_the_bonded_atoms_when_clean_eV": -2.45, "largest_move_of_a_slab_atom_Å": 0.06, "wavenumbers_cm-1": "370i 10 14 16 25 28 31 71 76 92 116 132 201 214 245 249 282 311 318 356 382 387 482 504 522 529 605 622 650 674 719 719 794 831 919 1077 1085 1087 1101 1122 1145 1203 1280 1373 1405 1470 1508 3161", "structure_Å": "Al1 0.00 0.00 1.95; H2 1.58 -1.16 1.37; O3 -0.69 -1.21 3.12; C4 -0.71 -1.12 4.41; C5 -0.18 -0.06 5.15; H6 -0.25 -0.08 6.24; C7 0.44 1.01 4.52; O8 0.58 1.15 3.23; C9 1.04 2.16 5.31; F10 2.36 2.28 5.05; F11 0.90 1.98 6.65; F12 0.45 3.33 4.98; C13 -1.39 -2.31 5.09; F14 -1.41 -2.17 6.43; F15 -0.73 -3.45 4.80; F16 -2.66 -2.44 4.65; Cu(s) -1.43 -0.37 -0.02; Cu(s) 1.22 -0.41 -0.02; Cu(s) -0.13 1.80 0.03"}}, "notes": ["Whatever has over nine atoms other than H is in a wider cell than the rest. Each energy is taken against its own cell's clean slab."], "run_times": ["a search for a fragment's poses with the learned potential PET-MAD (116 atoms): 1,650 s on 16 vCPUs (AMD EPYC).", "a search for a step's saddles with the learned potential PET-MAD (116 atoms): 2,689 s on 16 vCPUs (Intel Xeon).", "rev-vdW-DF2 search for a saddle and its ends in our DFT code, with the learned potential PET-MAD choosing the steps (116 atoms): 1,080 s on 16 vCPUs (AMD EPYC).", "rev-vdW-DF2 relaxation of a slab in our DFT code (100 atoms): 52 s on 16 vCPUs (AMD EPYC).", "rev-vdW-DF2 single point on a slab in our DFT code, with a search for lower electronic states, 3 runs (100 to 116 atoms): 39 to 2,258 s each on 16 vCPUs (AMD EPYC, Intel Xeon).", "r²SCAN+rVV10 single point on a slab in our DFT code, with a search for lower electronic states, 2 runs (100 to 116 atoms): 264 to 358 s each on 16 vCPUs (AMD EPYC).", "optB88-vdW single point on a slab in our DFT code, with a search for lower electronic states, 2 runs (100 to 116 atoms): 134 to 194 s each on 16 vCPUs (AMD EPYC, Intel Xeon).", "RPBE single point on a slab in our DFT code, with a search for lower electronic states, 2 runs (100 to 116 atoms): 83 to 118 s each on 16 vCPUs (AMD EPYC, Intel Xeon).", "searches for saddles and their ends with a learned potential, and not DFT (116 atoms): 33 s on one shared H100.", "rev-vdW-DF2 force constants of an adsorbate by finite differences in our DFT code, 3 runs (116 atoms): 1,772 to 3,182 s each on 16 vCPUs (Intel Xeon)."]}